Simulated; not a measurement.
{"formula": "MnGa2S4", "space_group": "C2/c", "property": "orbital make-up of the electronic states", "method": {"name": "r²SCAN, with Löwdin's projections of the states", "program": "our DFT code", "known_error": "In our tests on 61 crystals, our DFT code and VASP agreed within 0.05 eV on a centre and 1 point on a share nine times in ten, but another choice of orbitals often changes a share by 10 to 60% of itself, and typically moves a centre by 0.1 eV, or by 0.3 for an early metal's d and 0.7 for a metal's p."}, "notes": ["Our DFT code projects the states on free atoms' orbitals, made orthogonal by Löwdin's method, and our own script averages over energy, so counts and shares are approximate.", "A shell's centre is the mean energy of the middle 80% of its filled states, over all its element's atoms, and its marks are the means around their 10% and 90% points. Its count includes its share of the bonds, so a formally empty shell has one too.", "Energies are from the valence-band top, and states are counted down to −12 eV, or −17 for Ga 4s, Ga 4p and S 3p. A shell may have gaps between its marks, so its centre is a mean and needn't be a level. Weight in a distant band can pull a mark far out, and the centre too.", "The shares of the highest filled and the lowest empty state are means over any states that are degenerate with them. Those within 0.3 eV can differ, since a flatter band nearby can outweigh that state.", "The rest of the states lies in shells that aren't named, such as most elements' outer s, or in no orbital, as between the atoms. Most metals' empty p shells aren't projected on, so their neighbours' counts and shares take in part of that weight.", "The remaining notes are on the crystal's structure and ground state.", "A real form can lie above another if it is made at high pressure or temperature. DFT can also misrank two forms, as r²SCAN puts rutile above anatase, and hcp Co above bcc.", "r²SCAN can choose the wrong magnetic order, or give one to a crystal that really has none."], "caution": "The crystal's structure or ground state is in some doubt; see the notes after the results.", "structure": {"cell": {"a": 12.857, "b": 22.582, "c": 6.398, "beta": 108.42}, "sites": [["Mn", "4e", 0, 0.0442, 0.25], ["Mn", "4e", 0, 0.2184, 0.25], ["Mn", "4e", 0, 0.8703, 0.25], ["Ga", "8f", 0.186, 0.2992, 0.8545], ["Ga", "8f", 0.2101, 0.3744, 0.3834], ["Ga", "8f", 0.2145, 0.4596, 0.8849], ["S", "8f", 0.106, 0.0441, 0.9803], ["S", "8f", 0.1077, 0.1325, 0.4813], ["S", "8f", 0.117, 0.3014, 0.4882], ["S", "8f", 0.1293, 0.3819, 1.0024], ["S", "8f", 0.1278, 0.2165, 0.9965], ["S", "8f", 0.138, 0.4592, 0.5021]], "relaxed_in": "r²SCAN", "starting_structure": "a measured one from the Crystallography Open Database"}, "values": {"filled_shells": {"Mn 3d": {"electrons_per_atom": 5.3, "centre_eV": -2.84, "lower_mark_eV": -4.3, "upper_mark_eV": -0.9}, "Ga 4s": {"electrons_per_atom": 1.0, "centre_eV": -8.52, "lower_mark_eV": -14.4, "upper_mark_eV": -5.1}, "Ga 4p": {"electrons_per_atom": 1.7, "centre_eV": null, "lower_mark_eV": null, "upper_mark_eV": -2.8}, "S 3p": {"electrons_per_atom": 4.7, "centre_eV": -3.43, "lower_mark_eV": -6.3, "upper_mark_eV": -1.4}}, "shares_within_0.3_eV_of_the_valence_band_top_percent": {"S 3p": 59, "Mn 3d": 35, "Ga 4p": 3, "the rest": 4}, "shares_within_0.3_eV_of_the_conduction_band_bottom_percent": {"Mn 3d": 43, "Ga 4s": 22, "S 3p": 16, "Ga 4p": 5, "the rest": 14}, "shares_of_the_highest_filled_state_percent": {"S 3p": 59, "Mn 3d": 34, "Ga 4p": 3, "the rest": 4}, "shares_of_the_lowest_empty_state_percent": {"Ga 4s": 41, "S 3p": 16, "Mn 3d": 6, "Ga 4p": 4, "the rest": 33}}, "ground_state": {"method": "r²SCAN", "program": "our DFT code", "energy_above_hull_meV_per_atom": 14, "magnetic_order": "antiferromagnetic"}, "notes_on_the_results": {"notes": ["Part of Ga 4p lies far down, among the s bands, which pull its lower mark down to −13.9 eV, and can pull its centre too, which comes out at −7.11 eV, so neither is given as a value.", "The remaining notes are on the crystal's structure and ground state.", "The crystal lies 14 meV per atom above another structure of this formula, one from the Materials Project in space group I-4.", "Without a U, the gap in r²SCAN of a compound with moments on an open d shell can be several times too narrow."]}, "run_times": {"this_property": ["Our DFT code, r²SCAN single point with density of states (84 atoms, 36 k-points, 135-point k-mesh for the density of states, spin-polarised): 18 min on 16 vCPUs (AMD EPYC)."]}}